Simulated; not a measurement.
{"formula": "Zr6Zn6N", "space_group": "Fd-3m", "property": "magnetic moments under pressure", "method": {"name": "r²SCAN, from cells of slightly less and more volume with the shape and atoms relaxed, at 0 K", "program": "dft", "known_error": "In our tests of r²SCAN on three strongly magnetic metals, the net moment's fall with pressure was within 12% of the measured one in two of them, but three times too small in YFe₂, and in 29 crystals whose d ln m/d ln V was 1 or more, another meta-GGA found no magnetic order in half, and typically differed by a factor of two in the rest."}, "caution": "The crystal's structure or ground state is in some doubt; see the notes after the results.", "structure": {"origin_choice": 2, "cell": {"a": 12.027}, "sites": [["Zr", "48f", 0.4345, 0.125, 0.125], ["Zn", "16c", 0, 0, 0], ["Zn", "32e", 0.2054, 0.2054, 0.2054], ["N", "8b", 0.375, 0.375, 0.375]], "relaxed_in": "r²SCAN", "starting_structure": "a guess, made by putting other elements into another crystal's structure, and relaxing or resizing it with learned potentials"}, "values": {"log_moment_slope_with_log_volume": 5.28, "hydrostatic_bulk_modulus_GPa": 122}, "ground_state": {"method": "r²SCAN", "program": "dft", "energy_above_hull_meV_per_atom": 5, "magnetic_order": "ferromagnetic", "kind_of_order_is_decided_in_this_method": false}, "notes_on_the_results": {"notes": ["With 2% less and more volume (steps of 0.02 in ln V), and the shape and atoms relaxed, in the same magnetic order, the pressure changes by +2.54 and −2.32 GPa, which is a bulk modulus of 122 GPa.", "The integral of the spin density's size, which is 0.09 μB per atom, changes by −11.10% when squeezed and by +10.01% when stretched, so d ln m/d ln V is 5.28. The net moment changes by −0.119 and +0.105 μB per formula unit.", "The remaining notes are on the crystal's structure and ground state.", "The magnetic order is undecided, since the lowest states are too close to rank with confidence. DFT often gives a metal weak moments that the real one lacks, so this one's may not be real."]}, "run_times": {"this_property": ["r²SCAN relaxation in a fixed cell, 3 runs (26 atoms, 6×6×6 k-mesh, spin-polarised): from 34 s (2 steps) to 53 s (4 steps) on 16 vCPUs (AMD EPYC), summing to 2.3 min."]}}